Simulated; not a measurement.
{"formula": "W2BeB", "space_group": "Amm2", "property": "relaxed structure and formation energy", "method": {"name": "r²SCAN", "program": "our DFT code", "known_error": "On alloys and other crystals with few anions or none in our tests, it missed measured formation enthalpies by 0.05 eV per atom and volumes by 1.5% on average. Its competing phases and elements may have used any of our builds. Put on one zero, their energies agreed within 0.13 meV per atom in nine of ten, but about one magnetic run in fifty ended in another state."}, "notes": ["A learned potential took the relaxation's first steps, and DFT finished it. No distortion of lower symmetry was looked for, except any that an order of spins or orbitals brings, so the crystal may be unstable against one.", "The values with spin–orbit coupling rest on a further run, with no atom moved. All the others leave it out. In our tests on six compounds, our DFT code and VASP differed by 0.01 eV per atom on average in the coupling's effect on the formation energy.", "The hull is built from a list of measured and predicted phases of these elements, in the same method. Most of those were relaxed by a learned potential and then loosely by DFT, which in a few left the potential's cell as it was.", "In our tests the cohesive energies of 22 transition metals missed by 0.4 eV per atom on average, and a compound carries its elements' errors in proportion.", "The states at the Fermi level are averaged over about 0.1 eV.", "A label such as W1 counts that element's sites, in the structure's order.", "The formation energy is relative to bcc W, hcp Be and α-rhombohedral B.", "Our list of phases has no other structure of this formula, so none was compared."], "structure": {"cell": {"a": 3.17, "b": 3.179, "c": 8.57}, "sites": [["W", "2a", 0, 0, 0], ["W", "2b", 0.5, 0, 0.2958], ["Be", "2a", 0, 0, 0.7113], ["B", "2b", 0.5, 0, 0.5815]], "relaxed_in": "r²SCAN", "before_relaxation": {"source": "a calculated one from the Open Quantum Materials Database", "space_group": "Amm2", "cell": {"a": 3.18, "b": 3.196, "c": 8.618}, "sites": [["W", "2a", 0, 0, 0], ["W", "2b", 0.5, 0, 0.2956], ["Be", "2a", 0, 0, 0.7111], ["B", "2b", 0.5, 0, 0.5818]]}}, "values": {"formation_energy_eV_per_atom": -0.378, "energy_above_hull_meV_per_atom": 0, "cohesive_energy_eV_per_atom": 6.86, "band_gap_eV": 0.0, "states_at_fermi_level_per_eV_per_atom": 0.37, "unenhanced_sommerfeld_coefficient_mJ_per_K2_per_mol_of_atoms": 0.87, "density_g_per_cm3": 14.9, "volume_Å3_per_atom": 10.79, "magnetic_order": "none", "formation_energy_with_spin_orbit_eV_per_atom": -0.362, "band_gap_with_spin_orbit_eV": 0.0, "states_at_fermi_level_with_spin_orbit_per_eV_per_atom": 0.36, "dimensions_of_bonding": 3, "is_polar": true, "nearest_neighbours_Å": {"Be–B": 1.94, "W–B": 2.35, "W–Be": 2.36}, "neighbours": {"W1": "4 B at 2.35 Å, 3 Be (2 at 2.41 and 1 at 2.47 Å) and 10 W at 2.85 to 3.18 Å", "W2": "4 Be at 2.36 Å, 3 B (2 at 2.43 and 1 at 2.45 Å) and 10 W at 2.85 to 3.18 Å", "Be": "2 B at 1.94 Å (110° apart) and 7 W (4 at 2.36, 2 at 2.41 and 1 at 2.47 Å)", "B": "2 Be at 1.94 Å (110° apart) and 7 W (4 at 2.35, 2 at 2.43 and 1 at 2.45 Å)"}, "shortest_distances_of_other_pairs_Å": {"Be–Be": 3.17}, "lowest_mixture_of_other_formulas": [{"formula": "W4BeB3", "space_group": "Pmm2", "share_of_atoms": 0.667, "formation_energy_eV_per_atom": -0.37, "structure_is_from": "Alexandria"}, {"formula": "WBe2", "space_group": "P6_3/mmc", "share_of_atoms": 0.25, "formation_energy_eV_per_atom": -0.317, "structure_is_from": "the Materials Project"}, {"formula": "W", "share_of_atoms": 0.083}], "energy_above_that_mixture_meV_per_atom": -52}, "notes_on_the_results": {"notes": ["The relaxed crystal is itself among the listed phases, one from OQMD.", "No lower state came from starting with parallel spins."]}, "run_times": {"relaxation_and_ground_state": ["The learned potential PET-MAD, first guess at the structure, which DFT may not use (4 atoms): 11 s on 4 vCPUs (AMD EPYC).", "Our DFT code, r²SCAN single point, 4 runs (4 atoms): from 4 s (200 k-points, spin-polarised) to 10 s (768 k-points, spin-polarised, light settings) on 4 vCPUs (Intel Xeon 6975P-C), summing to 29 s.", "Our DFT code, r²SCAN relaxation, 2 runs (4 atoms): 11 s (864 k-points, 7 steps) and 99 s (5,040 k-points, 6 steps) on 4 vCPUs.", "Our DFT code, r²SCAN single point with band energies (4 atoms, 972 k-points, bands at 704 k-points): 18 s on 4 vCPUs (Intel Xeon 6975P-C).", "Our DFT code, r²SCAN single point with density of states (4 atoms, 4,000 k-points): 18 s on 4 vCPUs (AMD EPYC 9R45).", "Our DFT code, r²SCAN+SOC single point with density of states (4 atoms, 4,000 k-points): 81 s on 4 vCPUs (Intel Xeon 6975P-C).", "Together these used 18 vCPU-minutes."]}}